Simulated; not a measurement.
{"series": "Bi on Ta's site in different crystals", "what_changes": "the host, in order of its band gap", "about": "These values are gathered from the members' own records, and the series may have further members that aren't given here. A pair of members is compared in the methods that have both. The methods disagree on it if two put it in opposite orders, each by more than any stated margin, and it's otherwise too close to tell if one is within that margin. Signs are counted likewise. A percentage is null where the mean size is within the margin. Agreement between methods doesn't show that they're right.", "quantities": [{"quantity": "the donor level, at which it stops being positive, in eV below the conduction-band bottom", "methods_and_checks": ["Each member is one guest atom in a supercell at one k-point, corrected for the cell's size, and usually by a larger cell in r²SCAN, which in narrow gaps has four. With VASP its structures were searched for in PBEsol and relaxed in r²SCAN, with rVV10 where that is named. The hybrids HSE06 and DD-RSH-CAM, in our DFT code, start mainly from those and from each other's, and r²SCAN's levels are set against HSE06's band edges, so the three aren't independent. Spin–orbit coupling is left out. Where an element has several sites, members may be on different ones. A value that isn't settled is left out, and the members' own records have further doubts. On 104 measured levels r²SCAN was 14% of the gap off on average, which passed our mark. It missed on 3d metals on a site and in Ge. On 105 measured levels HSE06 was 13% of the gap off on average, which passed our mark. It missed on 3d metals on a site, on interstitials and in Ge. On 98 measured levels DD-RSH-CAM was 16% of the gap off on average, which passed our mark. It missed on 3d metals on a site, on interstitials, in Ge, on single acceptors, on interstitial hydrogen and on 3d metals. The tests of the method as it's run here weren't blind: the calculation, and our rules for which values count, were refined after results on those cases had been seen, though nothing was fitted to them. In earlier blind tests against measurement, all three passed our mark on hydrogen and missed it on single donors, and r²SCAN passed it on 3d metals and missed it on single acceptors. A level in the gap is never negative, so the tally of signs says nothing here."], "members": [{"member": "Ta3N5 (Cmcm)", "note": "It is (+4/0) in each method.", "r²SCAN": 1.79, "HSE06": 1.67, "DD-RSH-CAM": 1.6}, {"member": "Ta2O5 (C2/c)", "note": "It rests on a trapped carrier's orbital in r²SCAN.", "r²SCAN": 4.07, "HSE06": 4.14, "DD-RSH-CAM": 4.16}, {"member": "LiTaO3 (R3c)", "note": "None is counted, though there may be one, in r²SCAN and HSE06. It isn't settled in DD-RSH-CAM."}], "agreement": {"margin": 0.05, "all methods": {"on_each_member's_sign": {"agree": 2, "disagree": 0}, "on_each_pair's_order": {"agree": 1, "disagree": 0}}, "HSE06 against r²SCAN": {"on_each_member's_sign": {"agree": 2, "disagree": 0}, "on_each_pair's_order": {"agree": 1, "disagree": 0}, "mean_difference": -0.025, "mean_absolute_difference_as_percent_of_the_mean_size": 3.2, "mean_absolute_difference_in_changes_between_members_as_percent_of_their_mean_size": 8.3}, "DD-RSH-CAM against r²SCAN": {"on_each_member's_sign": {"agree": 2, "disagree": 0}, "on_each_pair's_order": {"agree": 1, "disagree": 0}, "mean_difference": -0.05, "mean_absolute_difference_as_percent_of_the_mean_size": 4.8, "mean_absolute_difference_in_changes_between_members_as_percent_of_their_mean_size": 12.3}}}, {"quantity": "the acceptor level, at which it turns negative, in eV above the valence-band top", "methods_and_checks": ["Each member is one guest atom in a supercell at one k-point, corrected for the cell's size, and usually by a larger cell in r²SCAN, which in narrow gaps has four. With VASP its structures were searched for in PBEsol and relaxed in r²SCAN, with rVV10 where that is named. The hybrids HSE06 and DD-RSH-CAM, in our DFT code, start mainly from those and from each other's, and r²SCAN's levels are set against HSE06's band edges, so the three aren't independent. Spin–orbit coupling is left out. Where an element has several sites, members may be on different ones. A value that isn't settled is left out, and the members' own records have further doubts. On 104 measured levels r²SCAN was 14% of the gap off on average, which passed our mark. It missed on 3d metals on a site and in Ge. On 105 measured levels HSE06 was 13% of the gap off on average, which passed our mark. It missed on 3d metals on a site, on interstitials and in Ge. On 98 measured levels DD-RSH-CAM was 16% of the gap off on average, which passed our mark. It missed on 3d metals on a site, on interstitials, in Ge, on single acceptors, on interstitial hydrogen and on 3d metals. The tests of the method as it's run here weren't blind: the calculation, and our rules for which values count, were refined after results on those cases had been seen, though nothing was fitted to them. In earlier blind tests against measurement, all three passed our mark on hydrogen and missed it on single donors, and r²SCAN passed it on 3d metals and missed it on single acceptors. A level in the gap is never negative, so the tally of signs says nothing here."], "members": [{"member": "Ta3N5 (Cmcm)", "note": "It is (0/−2) in each method.", "r²SCAN": 1.33, "HSE06": 1.38, "DD-RSH-CAM": 1.45}, {"member": "Ta2O5 (C2/c)", "note": "It is (0/−2) in each method.", "r²SCAN": 2.34, "HSE06": 2.42, "DD-RSH-CAM": 3.06}, {"member": "LiTaO3 (R3c)", "note": "It is (0/−2) in each method.", "r²SCAN": 2.93, "HSE06": 3.03, "DD-RSH-CAM": 3.86}], "agreement": {"margin": 0.05, "all methods": {"on_each_member's_sign": {"agree": 3, "disagree": 0}, "on_each_pair's_order": {"agree": 3, "disagree": 0}}, "HSE06 against r²SCAN": {"on_each_member's_sign": {"agree": 3, "disagree": 0}, "on_each_pair's_order": {"agree": 3, "disagree": 0}, "mean_difference": 0.0767, "mean_absolute_difference_as_percent_of_the_mean_size": 3.5, "mean_absolute_difference_in_changes_between_members_as_percent_of_their_mean_size": 3.1}, "DD-RSH-CAM against r²SCAN": {"on_each_member's_sign": {"agree": 3, "disagree": 0}, "on_each_pair's_order": {"agree": 3, "disagree": 0}, "mean_difference": 0.59, "mean_absolute_difference_as_percent_of_the_mean_size": 26.8, "mean_absolute_difference_in_changes_between_members_as_percent_of_their_mean_size": 50.6}}}, {"quantity": "formation energy from the elements at 0 K, with the Fermi level in mid-gap, in eV", "methods_and_checks": ["The guest comes from its element at 0 K, and any atom that it replaces returns to its own, so no compound limits their chemical potentials. The Fermi level is in the middle of HSE06's gap, and each method has its own lowest charge there. The elements have r²SCAN's structures and magnetic orders in each method, but for weak moments and moves worth under 0.05 eV, and any change that r²SCAN found in a larger supercell is added in each. Unless it's noted otherwise, the r²SCAN and rev-vdW-DF2 values are VASP's, shifted by our DFT code's difference from it on single points in r²SCAN. The HSE06 value comes from the same code and supercells as its levels, with no dispersion forces. The rev-vdW-DF2 value comes from single points in VASP on r²SCAN's structures and spins, at each charge within 0.5 eV of the lowest in r²SCAN. HSE06's and rev-vdW-DF2's formation energies haven't been checked against measurements."], "members": [{"member": "Ta3N5 (Cmcm)", "note": "HSE06's value rests on elemental Ta, and a hybrid is poorly suited to a metal with partly filled d bands.", "r²SCAN": 7.55, "HSE06": 7.65, "rev-vdW-DF2": 7.24}, {"member": "Ta2O5 (C2/c)", "note": "The charge in mid-gap is −2 in r²SCAN, 0 in HSE06, −2 in rev-vdW-DF2. HSE06's value rests on elemental Ta, and a hybrid is poorly suited to a metal with partly filled d bands.", "r²SCAN": 8.44, "HSE06": 8.53, "rev-vdW-DF2": 7.88}, {"member": "LiTaO3 (R3c)", "note": "HSE06's value rests on elemental Ta, and a hybrid is poorly suited to a metal with partly filled d bands.", "r²SCAN": 8.29, "HSE06": 8.44, "rev-vdW-DF2": 7.95}], "agreement": {"margin": 0.1, "all methods": {"on_each_member's_sign": {"agree": 3, "disagree": 0}, "on_each_pair's_order": {"agree": 2, "disagree": 0, "too_close_to_tell": 1}}, "HSE06 against r²SCAN": {"on_each_member's_sign": {"agree": 3, "disagree": 0}, "on_each_pair's_order": {"agree": 2, "disagree": 0, "too_close_to_tell": 1}, "mean_difference": 0.113, "mean_absolute_difference_as_percent_of_the_mean_size": 1.4, "mean_absolute_difference_in_changes_between_members_as_percent_of_their_mean_size": 6.7}, "rev-vdW-DF2 against r²SCAN": {"on_each_member's_sign": {"agree": 3, "disagree": 0}, "on_each_pair's_order": {"agree": 2, "disagree": 0, "too_close_to_tell": 1}, "mean_difference": -0.403, "mean_absolute_difference_as_percent_of_the_mean_size": 5.0, "mean_absolute_difference_in_changes_between_members_as_percent_of_their_mean_size": 28.1}}}]}